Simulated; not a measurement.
{"formula": "TaFeIrZn", "space_group": "F-43m", "property": "orbital make-up of the electronic states", "method": {"name": "r²SCAN, with Löwdin's projections of the states", "program": "our DFT code", "known_error": "In our tests on 61 crystals, our DFT code and VASP agreed within 0.05 eV on a centre and 1 point on a share nine times in ten, but another choice of orbitals often changes a share by 10 to 60% of itself, and typically moves a centre by 0.1 eV, or by 0.3 for an early metal's d and 0.7 for a metal's p."}, "notes": ["Our DFT code projects the states on free atoms' orbitals, made orthogonal by Löwdin's method, and our own script averages over energy, so counts and shares are approximate.", "A shell's centre is the mean energy of the middle 80% of its filled states, over all its element's atoms, and its marks are the means around their 10% and 90% points. Its count includes its share of the bonds, so a formally empty shell has one too.", "In our tests against measurement (in arXiv:1505.05245 and arXiv:2007.11150), r²SCAN put the d states of Zn and Cd 1.6 to 3.2 eV too high.", "Energies are from the Fermi level, and states are counted down to −12 eV, or −17 for Ta 5d and Zn 3d. A shell may have gaps between its marks, so its centre is a mean and needn't be a level. Weight in a distant band can pull a mark far out, and the centre too.", "Densities of states are of both spins, and are converged to about 5%, except beside narrow peaks and in dips. Those at the Fermi level are averaged over about 0.1 eV, so beside a steep edge they take in its tail.", "The rest of the states lies in shells that aren't named, such as most elements' outer s, or in no orbital, as between the atoms. Most metals' empty p shells aren't projected on, so their neighbours' counts and shares take in part of that weight.", "These states are calculated without spin–orbit coupling, which would split Ir 5d and Ta 5d.", "The remaining notes are on the crystal's structure and ground state.", "r²SCAN puts the magnetic metals Cr, Fe and Co too low in energy beside many of their compounds, so one that has been made can seem unstable, most of all where that element is among its competing phases.", "r²SCAN can give a metal moments that are too large, or that the real one lacks, and can choose the wrong order."], "caution": "The crystal's structure or ground state is in some doubt; see the notes after the results.", "structure": {"cell": {"a": 6.109}, "sites": [["Ta", "4a", 0, 0, 0], ["Fe", "4c", 0.25, 0.25, 0.25], ["Ir", "4d", 0.75, 0.75, 0.75], ["Zn", "4b", 0.5, 0.5, 0.5]], "relaxed_in": "r²SCAN", "starting_structure": "a calculated one from the Open Quantum Materials Database"}, "values": {"filled_shells": {"Ta 5d": {"electrons_per_atom": 4.2, "centre_eV": -3.08, "lower_mark_eV": -6.0, "upper_mark_eV": -0.8}, "Fe 3d": {"electrons_per_atom": 6.9, "centre_eV": -2.16, "lower_mark_eV": -4.2, "upper_mark_eV": -0.4}, "Ir 5d": {"electrons_per_atom": 8.1, "centre_eV": -3.51, "lower_mark_eV": -5.7, "upper_mark_eV": -1.5}, "Zn 3d": {"electrons_per_atom": 9.9, "centre_eV": -7.31, "lower_mark_eV": -7.5, "upper_mark_eV": -6.4}}, "states_at_the_fermi_level_per_eV_per_atom": 0.72, "mean_states_per_eV_per_atom_in_ranges_from_the_fermi_level": {"−1.5 to 0 eV": 0.83, "−0.3 to 0 eV": 0.68, "0 to 0.3 eV": 0.65, "0 to 1.5 eV": 0.36}, "shares_at_the_fermi_level_percent": {"Fe 3d": 62, "Ir 5d": 15, "Ta 5d": 10, "Zn 3d": 1, "the rest": 13}, "states_at_the_fermi_level_per_eV_per_atom_of_its_element": {"Ta 5d": 0.28, "Fe 3d": 1.78, "Ir 5d": 0.42, "Zn 3d": 0.021}}, "ground_state": {"method": "r²SCAN", "program": "our DFT code", "energy_above_hull_meV_per_atom": 61, "magnetic_order": "antiferromagnetic"}, "notes_on_the_results": {"notes": ["Within 1.5 eV of the Fermi level the density of states, per eV and atom and averaged over about 0.1 eV, is highest (1.23) at −1.15 eV. It stays above half of that from −1.48 to +0.18 eV. Within 1.5 eV of the Fermi level it is lowest (0.19) at +1.30 eV.", "The remaining notes are on the crystal's structure and ground state.", "In its magnetic order, a distortion strains the crystal by up to 1.4%, which is averaged out in the structure that is given."]}, "run_times": {"this_property": ["Our DFT code, r²SCAN single point with density of states (8 atoms, 384 k-points, 2,475-point k-mesh for the density of states, spin-polarised): 51 s on 16 vCPUs (AMD EPYC)."]}}